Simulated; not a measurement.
{"material": "amorphous Al₈₀B₂₀ oxynitride with 13% N", "family": "silicate glasses and oxynitrides", "design": {"base": "Al", "second": "B", "second_percent": 20, "third": null, "third_percent": 0, "fourth": null, "fourth_percent": 0, "nitrogen": 13}, "nominal_atomic_percent": {"Al": 33.22, "B": 8.3, "N": 7.6, "O": 50.88}, "method": "The learned potential PET-MAD-S 1.6 cooled 6 melts of about 100 atoms (starting temperature 3300 to 3800 K) at 91 to 100 K/ps, with its pressure corrected to DFT's, to 45% of their starting temperature, and then to 300 K in a few ps. r²SCAN+rVV10 then relaxed each glass's atoms and volume at 0 K. Springs kept the hot anions from pairing. So fast a quench leaves more disorder than a real glass has, and the composition may really crystallise or unmix. VASP then calculated the cells in r²SCAN+rVV10 at one k-point, without spin. A cell counts as relaxed if no force is over 0.15 eV/Å. A learned potential proposes how the ions follow a strain or a field, and directions in which it slides are pinned. That can leave one cell's modulus a fifth too high. The moduli are Voigt's averages, an upper bound. Neighbours are counted within 1.32 times the cation's usual distance to its three nearest anions, and their means are over the cations. The mean bond length averages each kind of bond's median. The formation energy is from the elements' crystals and molecules, whose runs had their own cutoff and k-meshes, with no correction. The electrons' responses are plain r²SCAN's. The spectrum is of independent electrons on a finer mesh, with the empty bands raised by HSE06's shift. Tauc's line is fitted where α is 30,000 to 200,000 per cm, and no gap is given where it ends well below the cells' lowest transitions. The index is at 633 nm, from ε∞ in a finite field, with that spectrum's dispersion.", "check_against_measurements": {"summary": "Against measurements on dense films and bulk glasses of oxides and oxynitrides, this method's mean error, and its root-mean-square error in a change, were: density 1% low and 5% (45 cases); Young's modulus 18% low and 21% (29 cases); index 1% high and 3% (34 cases); dielectric constant κ 3% low and 37% (76 cases); Tauc gap 13% low and 23% (31 cases, and 1 with no value). Over amorphous materials of all sorts, they were 1% high and 2% for 50 bond lengths, and 1% high and 13% for 53 coordination numbers. No formation energy or thermal conductivity was compared.", "properties": {"density": {"bar": "met", "least_change_taken_as_resolved": "12%"}, "Young's modulus": {"bar": "missed, with an error in a change of 21% (23% among films), against a bar of 11% and 64% for predicting no change", "least_change_taken_as_resolved": "26%"}, "refractive index": {"bar": "missed, with an error in a change of 4.1% among films, against a bar of 3.5% and 19% for predicting no change", "least_change_taken_as_resolved": "7%"}, "dielectric constant κ": {"bar": "missed, with an error in a change of 37% (45% among films), against a bar of 15% and 90% for predicting no change", "least_change_taken_as_resolved": "57%"}, "Tauc gap": {"bar": "missed, with an error in a change of 23%, against a bar of 9% and 39% for predicting no change", "least_change_taken_as_resolved": "26%"}, "mean bond length": {"bar": "missed, with an error in a change of 2.7% among films, against a bar of 2% and 22% for predicting no change", "least_change_taken_as_resolved": "4%"}, "mean coordination number": {"bar": "missed, with an error in a change of 13% (15% among films), against a bar of 10% and 69% for predicting no change", "least_change_taken_as_resolved": "17%"}}}, "density_g_per_cm3": {"mean": 2.991, "standard_error": 0.028, "cells": 6}, "youngs_modulus_gpa": {"mean": 153.32, "standard_error": 2.028, "cells": 6}, "refractive_index": {"mean": 1.705, "standard_error": 0.008, "cells": 4}, "static_dielectric_constant": {"mean": 7.99, "standard_error": 0.55, "cells": 4}, "tauc_gap_ev": {"mean": 5.528, "standard_error": 0.127, "cells": 4}, "mean_coordination": {"mean": 4.22, "standard_error": 0.016, "cells": 6}, "mean_bond_length_angstrom": {"mean": 1.757, "standard_error": 0.003, "cells": 6}, "formation_energy_ev_per_atom": {"mean": -2.815, "standard_error": 0.01, "cells": 6}, "reuss_lower_bound_on_youngs_modulus_gpa": 138.038, "neighbours": {"Al": {"N": {"number": 0.695, "median_distance_angstrom": 1.888}, "O": {"number": 3.78, "median_distance_angstrom": 1.806}}, "B": {"N": {"number": 0.7, "median_distance_angstrom": 1.454}, "O": {"number": 2.5, "median_distance_angstrom": 1.402}}, "N": {"Al": {"number": 3.022, "median_distance_angstrom": 1.888}, "B": {"number": 0.761, "median_distance_angstrom": 1.454}}, "O": {"Al": {"number": 2.471, "median_distance_angstrom": 1.806}, "B": {"number": 0.408, "median_distance_angstrom": 1.402}}}, "spectrum": {"note": "Near and below the gap it includes the defect states that so fast a quench leaves.", "photon_energy_ev": [4.5, 5.0, 5.5, 6.0, 6.5, 7.0, 7.5, 8.0, 8.5], "epsilon_2": [0.001, 0.015, 0.029, 0.109, 0.218, 0.457, 0.73, 1.018, 1.28]}, "notes_on_the_results": {"remarks": ["HSE06's highest filled and lowest empty levels at Γ, which may be a defect's, lie 4.14, 4.88, 5.17, 5.48 eV apart in the cells. It puts the six levels on each side of the gap 1.03 eV further apart, on average, than r²SCAN does.", "Tauc's line is fitted to the cells' mean r²SCAN spectrum of independent electrons, raised by that much, where α is 30,000 to 200,000 cm⁻¹. α first reaches 10,000 cm⁻¹ at 5.80 eV and 100,000 cm⁻¹ at 7.25 eV.", "The cells' own indices are 1.699, 1.686, 1.723, 1.713, and those cells' mean density is 2.982 g/cm³."]}, "run_times": ["melt and quench on the learned potential PET-MAD-S 1.6 (with VASP's single points, to correct its pressure), 6 runs (99 to 101 atoms): 6,334 to 6,759 s each on 4 vCPUs (AMD EPYC).", "r²SCAN+rVV10 relaxation in VASP, 6 runs (99 to 101 atoms): 182 to 498 s each on 16 vCPUs (AMD EPYC, Intel Xeon).", "r²SCAN response to a field in VASP, 4 runs (99 to 101 atoms): 392 to 1,128 s each on 16 vCPUs (AMD EPYC, Intel Xeon).", "r²SCAN+rVV10 force constants in VASP, 4 runs (99 to 101 atoms): 456 to 737 s each on 16 vCPUs (AMD EPYC).", "r²SCAN+rVV10 elastic constants in VASP, 6 runs (99 to 101 atoms): 536 to 872 s each on 16 vCPUs (AMD EPYC, Intel Xeon).", "HSE06 levels in VASP, 4 runs (99 to 101 atoms): 112 to 227 s each on 16 vCPUs (AMD EPYC).", "r²SCAN optical spectrum in VASP, 4 runs (99 to 101 atoms): 322 to 977 s each on 16 vCPUs (AMD EPYC, Intel Xeon)."]}